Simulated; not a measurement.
{"material": "amorphous HfO₂", "defect": "Ba in place of Hf", "method": "These results are calculated by density functional theory, in the hybrid HSE06 unless a key names another functional. The film is modelled by 6 periodic cells, with no surface, which were chosen from 12 for a low energy and a wide gap. First the learned potential PET-MAD-S 1.6 quenched them from the melt at about 70 K/ps, with springs to keep hot anions from pairing. r²SCAN then aged each by keeping whichever of over 100 local disturbances lowered it, and r²SCAN+rVV10 relaxed it to zero stress. Plain r²SCAN then relaxed its atoms once more. Each site is a random Hf atom of a cell. The film only relaxes about the defect, and isn't melted or annealed with it, so an impurity that was there during growth may be bonded otherwise. Our plane-wave PAW DFT code relaxed each charge at fixed volume and spin, first in r²SCAN (500 eV) from distorted starts and from the neighbouring charges' structures, and then in HSE06 (450 eV) from the best of those, at Γ. Spin–orbit coupling and zero-point motion are left out. Charged cells have Kumagai and Oba's correction, and vertical levels that of Gake et al., both in our own code, with the film's dielectric constants from perturbation theory in r²SCAN, at Γ in one to three of its cells.", "known_error": "In our tests, mostly on vacancies, H and main-group guests in oxides and nitrides, a site's thermodynamic level in HSE06 moved by 0.05 eV in VASP at the same structures (root mean square), by 0.2 in a cell four times as large, and by 0.2 with 60% more starts, which moved a mean of six sites by 0.1. Most hardly moved, and a few by 1 eV or more. Those starts moved HSE06's vertical levels by 0.4 eV, and formation energies in both HSE06 and r²SCAN by 0.2, apart from two sites in Si₃N₄. Where we compared them, HSE06's gaps of such cells lay from about 1.5 eV under measured ones (SiO₂ and AlN) to about 1 over (Nb₂O₅), so whether a level near an edge is in a real film's gap isn't settled.", "check_against_measurements": "In HSE06, eleven vertical levels in amorphous oxides were 0.9 eV from measured absorption, photoemission and detrapping energies (root mean square), which misses our bar of 0.6, though an absorption also has the attraction that these leave out. The error in a change was 1.2 eV, against 2.1 for predicting none. HSE06's thermodynamic levels in two silicate glasses failed against redox potentials in melts: under 80% of pairs were in order, and changes were worse than predicting none. A melt compensates each charge and these cells don't, and the errors follow the defect's charge, by about 1 eV for each unit.", "definitions": "A level is the Fermi level at which two relaxed charges are equal in energy, whatever barrier lies between them. A vertical level keeps the atoms of its first charge, and has no attraction between electron and hole. Each method's edges are its own highest filled and lowest empty levels of the same cell with nothing added. They can be tail states, and they and the film's own traps can lie on the miscoordinated atoms that a fast quench leaves. U is the level at which a charge gains an electron less that at which it loses one. It is given only at sites where every carrier is on or beside the defect, and the spin on the Ba changes in both steps with no bond between anions made or broken, so its mean needn't be the difference of the mean levels. A carrier counts as spread if under about half of it lies in a sphere of 15 atoms' volume. So small a cell can't hold a shallow, hydrogen-like state. A state with no unpaired electron is spin-restricted. Each method has its own state of each charge, which is the lowest that it found, except that one with a spread carrier has to be 0.7 eV lower to count, and one with a carrier trapped elsewhere 0.5 eV. Charges that weren't tried can be lower, as the film itself can trap further carriers. A bond is any contact within 0.45 Å of the covalent radii's sum that no third atom bridges at over 80°. Formation energies have the Fermi level at the method's own valence edge, and exchange atoms with bcc Ba and hcp Hf. They leave out what the glass itself gained, where undoing the defect shows a gain. If the Ba held all the change, its formal valence would be the charge plus 4. An atom's spin or share is that in its Voronoi cell.", "charges_tried": ["0", "−1", "−2"], "site": "1 of 6", "place_angstrom": [4.7, 8.28, 9.58], "bonds_of_the_Hf_that_was_there_in_r2scan": "O at 2.07, O at 2.07, O at 2.08, O at 2.08, O at 2.10, O at 2.11 Å", "the_host_cells_atoms_by_number_of_bonds_in_r2scan": {"Hf": {"6": 14, "7": 14, "8": 8}, "O": {"2": 1, "3": 41, "4": 29, "5": 1}}, "structure_before_relaxing_made_from_the_r2scan_host": {"lattice_angstrom": [[10.566, 0.143, -0.157], [0.142, 10.863, -0.103], [-0.16, -0.101, 11.085]], "positions_angstrom": {"Hf1": [2.83, 9.88, 4.2], "Hf2": [1.1, 7.46, 5.82], "Hf3": [1.39, 3.92, 6.67], "Hf4": [3.85, 0.9, 6.82], "Hf5": [7.63, 8.93, 0.02], "Hf6": [0.51, 0.97, 2.54], "Hf7": [5.43, 5.91, 0.82], "Hf8": [6.88, 2.79, 9.57], "Hf9": [0.2, 3.37, 9.79], "Hf10": [7.76, 5.95, 9.0], "Hf11": [6.27, 1.46, 5.02], "Hf12": [2.4, 4.17, 1.29], "Hf13": [4.3, 10.54, 1.34], "Hf14": [9.91, 8.02, 3.05], "Hf15": [9.15, 10.54, 5.29], "Hf16": [3.37, 2.3, 9.87], "Hf17": [4.66, 7.24, 6.59], "Hf18": [7.89, 0.35, 2.36], "Hf19": [9.37, 0.56, 10.02], "Hf20": [6.86, 10.21, 8.13], "Hf21": [10.09, 8.23, 8.78], "Hf22": [8.76, 3.55, 6.16], "Hf23": [6.33, 8.5, 3.11], "Hf24": [0.06, 4.59, 3.46], "Hf25": [2.98, 2.38, 4.25], "Hf26": [1.3, 10.69, 7.79], "Hf27": [5.25, 2.62, 1.64], "Hf28": [8.43, 3.65, 1.19], "Hf29": [0.07, 6.25, 0.44], "Hf30": [7.87, 7.48, 5.91], "Hf31": [2.57, 5.91, 9.0], "Hf32": [5.49, 4.24, 6.86], "Hf33": [1.37, 9.25, 11.39], "Hf34": [6.95, 5.21, 3.91], "Hf35": [3.57, 5.76, 3.68], "O36": [3.37, 9.23, 10.92], "O37": [9.57, 8.49, 5.09], "O38": [4.22, 0.54, 4.81], "O39": [8.63, 4.25, 3.15], "O40": [2.27, 2.12, 6.36], "O41": [9.65, 5.28, 9.69], "O42": [1.65, 5.54, 2.61], "O43": [7.63, 1.1, 8.89], "O44": [7.4, 4.0, 7.93], "O45": [3.64, 5.94, 1.58], "O46": [0.39, 12.24, 8.94], "O47": [6.81, 3.52, 5.24], "O48": [5.11, 5.43, 5.17], "O49": [10.19, 3.73, 7.6], "O50": [8.99, 2.66, 10.37], "O51": [10.46, 3.65, 5.08], "O52": [4.62, 2.68, 5.79], "O53": [3.1, 7.26, 5.18], "O54": [4.35, 1.15, 11.2], "O55": [5.33, 8.9, 7.7], "O56": [0.48, 11.11, 0.58], "O57": [2.15, -0.59, 2.12], "O58": [1.9, 2.61, -0.04], "O59": [2.14, 3.74, 8.69], "O60": [1.23, 8.68, 4.12], "O61": [7.28, 10.46, 4.15], "O62": [7.04, 4.73, 10.56], "O63": [3.84, 1.41, 2.5], "O64": [6.16, 7.8, 1.01], "O65": [2.97, 0.69, 8.67], "O66": [1.38, 2.88, 2.81], "O67": [6.01, 9.84, 10.01], "O68": [10.43, 4.32, 0.96], "O69": [8.49, 10.78, 0.35], "O70": [8.93, 7.05, 7.67], "O71": [0.64, 8.7, 7.35], "O72": [0.51, 8.13, 1.46], "O73": [8.61, 9.6, 9.19], "O74": [5.5, 6.5, 3.01], "O75": [8.98, 7.48, 10.52], "O76": [10.68, 6.4, 4.44], "O77": [6.57, 1.85, 3.04], "O78": [4.28, 3.85, 0.23], "O79": [2.4, 4.37, 4.91], "O80": [1.57, 5.08, 10.73], "O81": [3.95, 5.31, 7.51], "O82": [3.97, 3.81, 2.96], "O83": [7.83, 7.12, 3.82], "O84": [8.25, 5.44, 5.61], "O85": [5.99, 8.08, 5.23], "O86": [9.84, 10.76, 3.3], "O87": [0.06, 11.17, 6.43], "O88": [6.11, -0.6, 1.78], "O89": [9.62, 6.34, 2.04], "O90": [6.39, 6.3, 7.3], "O91": [4.21, 6.37, 10.19], "O92": [3.28, 7.69, 8.19], "O93": [6.61, 7.43, 9.67], "O94": [6.91, 2.36, 0.45], "O95": [5.85, 0.65, 6.95], "O96": [9.22, 1.97, 2.02], "O97": [1.09, 7.4, 10.07], "O98": [8.2, 1.56, 5.74], "O99": [6.47, 4.42, 1.95], "O100": [8.0, 9.49, 6.66], "O101": [0.52, 9.84, 9.56], "O102": [8.29, 8.94, 2.13], "O103": [1.32, 5.94, 7.26], "O104": [1.69, 0.76, 4.18], "O105": [2.78, 10.13, 6.31], "O106": [4.37, 9.18, 3.05], "O107": [5.03, 2.86, 8.65], "Ba108": [4.7, 8.28, 9.58]}}, "gap_in_hse06_ev": 5.63, "gap_in_r2scan_ev": 4.49, "levels": [{"charges": "0/−1", "above_valence_edge_in_hse06_ev": 2.8, "below_conduction_edge_in_hse06_ev": 2.83, "above_valence_edge_in_r2scan_ev": 1.75, "notes_on_hse06": ["Here a carrier lies mainly on the film's atoms beyond the defect's first neighbours at charge 0, in a trap that the film has anyway or that the defect made."]}, {"charges": "−1/−2", "above_valence_edge_in_hse06_ev": 1.19, "below_conduction_edge_in_hse06_ev": 4.44, "above_valence_edge_in_r2scan_ev": 0.52, "notes_on_hse06": ["Here the spin changes on the atoms beside the Ba, and hardly on the Ba itself."]}, {"charges": "0/−2", "above_valence_edge_in_hse06_ev": 2.0, "below_conduction_edge_in_hse06_ev": 3.64, "above_valence_edge_in_r2scan_ev": 1.13, "notes_on_hse06": ["Here a carrier lies mainly on the film's atoms beyond the defect's first neighbours at charge 0, in a trap that the film has anyway or that the defect made."]}], "vertical_levels": [{"from_charge": "−1", "to_charge": "−2", "above_valence_edge_in_hse06_ev": 2.57, "below_conduction_edge_in_hse06_ev": 3.06}, {"from_charge": "−2", "to_charge": "−1", "above_valence_edge_in_hse06_ev": 0.24, "below_conduction_edge_in_hse06_ev": 5.4}], "states_in_hse06": [{"charge": "0", "unpaired_electrons": 0, "carriers": "some trapped elsewhere in the film", "lowest_of_the_charges_tried_at_fermi_levels": "below 2.00 eV", "formation_energy_in_r2scan_ev": 7.11, "bonds_of_the_added_Ba": "O at 2.35, O at 2.42, O at 2.46, O at 2.51, O at 2.69, O at 2.89, O at 3.19, O at 3.23 Å", "new_bonds_between_anions": ["O45–O74 at 1.44 Å"], "trapped_pairs": [{"what": "two holes, in a new bond", "mainly_on": [{"atom": "O45", "from_the_added_atom_angstrom": 4.7, "bonds": "O at 1.44, Hf at 2.17, Hf at 2.21 Å"}, {"atom": "O74", "from_the_added_atom_angstrom": 5.7, "bonds": "O at 1.44, Hf at 2.08, Hf at 2.28, Hf at 2.41 Å"}]}], "other_minima": [{"uncorrected_energy_over_this_in_hse06_ev": 0.55, "unpaired_electrons": 0, "carriers": "on or beside the defect"}, {"uncorrected_energy_over_this_in_hse06_ev": 1.15, "unpaired_electrons": 2}, {"uncorrected_energy_over_this_in_hse06_ev": 1.37, "unpaired_electrons": 0, "carriers": "on or beside the defect"}, {"uncorrected_energy_over_this_in_hse06_ev": 1.9, "unpaired_electrons": 2}, {"uncorrected_energy_over_this_in_hse06_ev": 2.1, "unpaired_electrons": 2}], "unpaired_electrons_tried_in_either_method": [0, 2], "starts": {"HSE06": 6, "r²SCAN": 28}, "largest_force_ev_per_angstrom": 0.024, "relaxed_positions_of_atoms_that_moved_over_0.15_angstrom": {"Hf2": [1.42, 7.48, 6.06], "Hf7": [5.8, 6.04, 0.22], "Hf8": [6.85, 2.62, 9.55], "Hf10": [7.86, 5.74, 8.81], "Hf12": [2.35, 3.95, 1.29], "Hf13": [4.29, 10.6, 1.55], "Hf14": [10.05, 8.05, 3.13], "Hf29": [0.25, 6.29, 0.53], "Hf33": [1.29, 9.28, 11.59], "O36": [3.23, 9.22, 11.47], "O37": [9.41, 8.45, 4.99], "O41": [9.69, 5.43, 9.75], "O42": [1.81, 5.54, 2.43], "O44": [7.38, 3.81, 7.87], "O45": [4.39, 6.38, 1.89], "O53": [3.22, 7.35, 5.03], "O55": [5.57, 8.68, 7.52], "O57": [2.03, -0.48, 2.36], "O60": [1.18, 8.82, 4.43], "O62": [7.02, 4.55, 10.41], "O63": [3.75, 1.57, 2.48], "O64": [6.46, 7.65, 1.2], "O67": [6.23, 9.7, 9.93], "O72": [0.86, 8.0, 1.73], "O73": [8.75, 9.6, 9.09], "O74": [5.24, 6.59, 3.03], "O75": [9.43, 7.89, 10.79], "O76": [10.97, 6.49, 4.45], "O83": [7.74, 6.98, 3.75], "O89": [9.76, 6.35, 2.12], "O90": [6.42, 6.13, 7.28], "O92": [2.98, 7.5, 7.58], "O93": [6.95, 7.01, 9.99], "O97": [1.29, 7.38, 10.05], "O99": [6.52, 4.53, 1.85], "O103": [1.12, 5.87, 7.34], "O104": [1.66, 0.89, 4.32], "O106": [4.42, 9.32, 3.17], "Ba108": [3.89, 9.1, 9.22]}}, {"charge": "−1", "unpaired_electrons": 1, "carriers": "on or beside the defect", "formation_energy_in_r2scan_ev": 8.85, "correction_included_in_hse06_ev": 0.12, "bonds_of_the_added_Ba": "O at 2.37, O at 2.44, O at 2.47, O at 2.47, O at 2.59, O at 2.80, O at 3.05 Å", "atoms_with_most_spin": [{"atom": "O67", "spin": 0.71, "from_the_added_atom_angstrom": 2.5, "bonds": "Hf at 2.14, Hf at 2.16, Ba at 2.47 Å"}, {"atom": "O69", "spin": 0.21, "from_the_added_atom_angstrom": 4.7, "bonds": "Hf at 2.05, Hf at 2.06, Hf at 2.10 Å"}], "other_minima": [{"uncorrected_energy_over_this_in_hse06_ev": -0.33, "unpaired_electrons": 1, "carriers": "some trapped elsewhere in the film"}, {"uncorrected_energy_over_this_in_hse06_ev": 0.19, "unpaired_electrons": 1, "carriers": "some trapped elsewhere in the film"}], "unpaired_electrons_tried_in_either_method": [1], "starts": {"HSE06": 4, "r²SCAN": 12}, "largest_force_ev_per_angstrom": 0.023, "relaxed_positions_of_atoms_that_moved_over_0.15_angstrom": {"Hf2": [1.48, 7.42, 6.08], "Hf5": [7.82, 8.86, 0.04], "Hf7": [5.46, 5.84, 0.69], "Hf10": [7.73, 5.87, 8.83], "Hf13": [4.19, 10.59, 1.51], "Hf14": [10.09, 8.04, 3.11], "Hf17": [4.79, 7.35, 6.43], "Hf20": [6.96, 10.2, 8.0], "Hf21": [10.14, 8.03, 8.84], "Hf24": [0.12, 4.7, 3.63], "Hf29": [0.28, 6.32, 0.55], "Hf30": [8.02, 7.58, 5.75], "Hf31": [2.59, 5.76, 8.97], "Hf33": [1.19, 9.23, 11.49], "O36": [3.06, 9.63, 11.11], "O37": [9.43, 8.64, 4.91], "O41": [9.64, 5.91, 9.69], "O49": [10.11, 3.77, 7.73], "O53": [3.25, 7.33, 4.99], "O55": [5.43, 9.01, 7.47], "O56": [0.26, 11.03, 0.65], "O57": [1.98, -0.5, 2.28], "O59": [2.04, 3.6, 8.8], "O60": [1.2, 8.76, 4.43], "O64": [6.28, 7.69, 0.96], "O67": [6.3, 10.01, 10.04], "O68": [10.34, 4.37, 0.68], "O69": [8.28, 10.85, 0.21], "O70": [8.81, 7.13, 7.58], "O72": [0.97, 7.96, 1.78], "O75": [9.64, 8.16, 10.93], "O76": [10.83, 6.53, 4.55], "O81": [3.56, 4.83, 7.34], "O85": [6.13, 8.11, 5.12], "O89": [9.77, 6.35, 2.1], "O90": [6.08, 6.17, 7.45], "O91": [4.29, 5.97, 9.99], "O92": [3.11, 7.41, 7.65], "O93": [7.07, 7.42, 9.73], "O97": [1.37, 7.39, 10.07], "O100": [8.06, 9.58, 6.55], "O103": [1.09, 5.86, 7.4], "Ba108": [4.45, 8.41, 9.63]}}, {"charge": "−2", "unpaired_electrons": 0, "lowest_of_the_charges_tried_at_fermi_levels": "above 2.00 eV", "formation_energy_in_r2scan_ev": 9.37, "correction_included_in_hse06_ev": 0.41, "bonds_of_the_added_Ba": "O at 2.37, O at 2.41, O at 2.47, O at 2.51, O at 2.59, O at 2.90, O at 3.09, O at 3.24 Å", "unpaired_electrons_tried_in_either_method": [0], "starts": {"HSE06": 2, "r²SCAN": 9}, "largest_force_ev_per_angstrom": 0.026, "relaxed_positions_of_atoms_that_moved_over_0.15_angstrom": {"Hf2": [1.47, 7.43, 6.08], "Hf7": [5.48, 5.84, 0.64], "Hf10": [7.73, 5.85, 8.84], "Hf13": [4.21, 10.58, 1.5], "Hf14": [10.06, 8.05, 3.11], "Hf17": [4.79, 7.36, 6.41], "Hf21": [10.12, 8.05, 8.86], "Hf24": [0.14, 4.7, 3.63], "Hf29": [0.26, 6.34, 0.54], "Hf30": [8.02, 7.58, 5.78], "Hf31": [2.58, 5.75, 8.96], "Hf33": [1.18, 9.25, 11.5], "O36": [3.06, 9.62, 11.13], "O37": [9.44, 8.63, 4.93], "O41": [9.65, 5.87, 9.69], "O44": [7.29, 3.9, 7.87], "O49": [10.1, 3.76, 7.73], "O53": [3.26, 7.36, 4.96], "O55": [5.36, 9.03, 7.39], "O57": [2.01, -0.53, 2.32], "O59": [2.03, 3.61, 8.81], "O60": [1.19, 8.76, 4.43], "O67": [6.25, 9.91, 9.93], "O68": [10.34, 4.38, 0.7], "O70": [8.81, 7.12, 7.6], "O72": [0.95, 7.97, 1.78], "O75": [9.61, 8.15, 10.92], "O76": [10.83, 6.52, 4.56], "O81": [3.55, 4.81, 7.33], "O85": [6.14, 8.08, 5.09], "O89": [9.78, 6.35, 2.11], "O90": [6.08, 6.17, 7.45], "O91": [4.29, 5.94, 9.97], "O92": [3.09, 7.38, 7.6], "O93": [7.08, 7.35, 9.77], "O97": [1.36, 7.4, 10.07], "O103": [1.08, 5.85, 7.38], "Ba108": [4.39, 8.42, 9.58]}}]}